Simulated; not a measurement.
{"formula": "CrFeAl2", "space_group": "Fm-3m", "property": "Bader charges", "method": {"name": "r²SCAN, with Bader's analysis of the density", "program": "our DFT code", "known_error": "In our tests on over 100 crystals, our DFT code's and VASP's mean charges of an element differed by 0.01 e in the median, and by about 0.3 e at most, in perchlorates, where our DFT code's match a calculation with all the electrons."}, "notes": ["A Bader charge is not an oxidation state: in a salt it's usually smaller, and in an alloy it also counts how the atoms share the space.", "Our own script averages the atoms' charges, and gives any maximum of the density on a bond between two like atoms of a non-metal or metalloid to those atoms.", "Electrons between the atoms, as in an electride, count as an atom's unless the density has a maximum there.", "The remaining notes are on the crystal's structure and ground state.", "r²SCAN puts the magnetic metals Cr, Fe and Co too low in energy beside many of their compounds, so one that has been made can seem unstable, most of all where that element is among its competing phases.", "r²SCAN can give a metal moments that are too large, or that the real one lacks, and can choose the wrong order."], "structure": {"cell": {"a": 5.903}, "sites": [["Cr", "4a", 0, 0, 0], ["Fe", "4b", 0.5, 0.5, 0.5], ["Al", "8c", 0.25, 0.25, 0.25]], "relaxed_in": "r²SCAN", "starting_structure": "a calculated one from the Alexandria database"}, "values": {"mean_charges_e": {"Cr": -0.43, "Fe": -2.03, "Al": 1.23}, "mean_basin_volumes_Å3": {"Cr": 15.0, "Fe": 19.6, "Al": 8.4}}, "ground_state": {"method": "r²SCAN", "program": "our DFT code", "energy_above_hull_meV_per_atom": 52, "magnetic_order": "ferromagnetic"}, "run_times": {"this_property": ["Our DFT code, r²SCAN single point with Bader charges (4 atoms, 16×16×16 k-mesh, spin-polarised): 26 s on 4 vCPUs (AMD EPYC)."]}}